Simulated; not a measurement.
{"material": "amorphous Si₆₅La₃₀Al₅ oxynitride with 19% N", "nominal_atomic_percent": {"Al": 1.88, "La": 11.25, "N": 11.88, "O": 50.62, "Si": 24.38}, "how_its_cells_were_made": "The learned potential PET-MAD-S 1.6 cooled 6 melts of about 100 atoms (starting temperature 3700 to 4100 K) at 82 to 90 K/ps, with its pressure corrected to DFT's, to 45% of their starting temperature, and then to 300 K in a few ps. VASP, in r²SCAN+rVV10 without spin, then relaxed each glass's atoms and volume at 0 K. Springs kept the hot anions from pairing. So fast a quench leaves more disorder than a real glass has, and the composition may really crystallise or unmix.", "cells": 6, "density": {"method": "The volume that VASP's r²SCAN+rVV10 gave after the learned potential's quench.", "known_error": "It was 4% from the measured density (root mean square) in 45 oxide glasses and dense films.", "g_per_cm3": 3.97}, "thermal_conductivity": {"method": "Calculated by the harmonic theory of Allen and Feldman, in r²SCAN+rVV10 without spin, by our plane-wave PAW DFT code. That relaxed each cell's atoms again at its volume, to 0.003 eV/Å, and found its force constants by perturbation theory, at 500 eV and Γ. They were interpolated to 4×4×4 wavevectors, with the long-ranged forces of the Born charges. A mode's diffusivity sums its couplings to the others by the heat flux, and we gave that sum's delta function a Gaussian's standard deviation of 1.3 to 1.4 meV, which is four spacings of the lower half of the modes. The modes have Bose–Einstein statistics, and the structure is frozen at every temperature. Anharmonicity, the long free paths of sound waves, any electrons' heat and a film's interfaces are left out.", "known_error": "It usually reads low, and it failed its check on films. For about 55 bulk oxide glasses at room temperature, it gave a median 0.8 of the measured value, and 0.65 to 1.1 for eight in ten. About a quarter of those were measured as diffusivities, which we multiplied by our own heat capacities. For 19 oxide and nitride films the median was 0.8 too, but that range was 0.5 to 1.6, and it predicted the changes between one laboratory's films no better than assuming none. In–Zn and In–Ga–Zn oxides read 0.45 to 0.75, and no oxide of Hf or Zr could be checked. Other temperatures are nearly unchecked, and the cold values can be much lower still, as Si₃N₄'s was at 100 K.", "numerical_tests": "In tests on three to fourteen oxide cells each, other k-points, a higher cutoff or HSE06 moved the value at 300 K by under 2%. Twice the atoms moved Al₂O₃'s by 2%, and SiO₂'s by −1 ± 8%. VASP's force constants, with our own sum, agreed within 3% in two cells.", "cautions": ["Some of these results are doubtful; see the notes after them."], "at_300_k_w_per_m_k": 0.724, "its_standard_error_over_the_cells": 0.01, "by_cell_at_300_k_w_per_m_k": {"1": 0.694, "2": 0.687, "3": 0.75, "4": 0.738, "5": 0.706, "6": 0.771}, "thermal_diffusivity_at_300_k_mm2_per_s": 0.368, "by_temperature_w_per_m_k": {"100 K": 0.358, "150 K": 0.497, "200 K": 0.597, "250 K": 0.67, "300 K": 0.724, "400 K": 0.798, "500 K": 0.843, "600 K": 0.872}, "notes_on_the_results": {"cautions": ["In cell 2, some interpolated modes away from Γ are imaginary, and are left out."]}}, "minimum_thermal_conductivity": {"method": "Cahill and Pohl's formula, for comparison, with the speeds of sound from Voigt's averages of VASP's r²SCAN+rVV10 elastic constants. For those a learned potential proposed how the ions follow a strain.", "known_error": "For about 75 oxides and nitrides, the value at 300 K was a median 1.0 times the measured one, and 0.7 to 1.6 for eight in ten. Such cells' Young's moduli average about a fifth under the measured ones, so the speeds are probably a tenth low.", "longitudinal_and_transverse_speeds_km_per_s": [5.46, 2.88], "at_300_k_w_per_m_k": 0.96, "at_high_temperature_w_per_m_k": 1.1}, "thermodynamics": {"method": "Our harmonic sums over the same r²SCAN+rVV10 modes of our DFT code, at constant volume.", "known_error": "They weren't checked against measurements. They leave out anharmonicity, expansion, the glass transition and the configurational entropy.", "heat_capacity_j_per_g_k": {"100 K": 0.197, "150 K": 0.296, "200 K": 0.376, "250 K": 0.442, "300 K": 0.496, "400 K": 0.574, "500 K": 0.625, "600 K": 0.659}, "vibrational_entropy_at_300_k_j_per_k_and_mole_of_atoms": 16.8, "zero_point_energy_mev_per_atom": 90.1}, "vibrations": {"method": "Our sums over the same harmonic r²SCAN+rVV10 modes and Allen–Feldman diffusivities of our DFT code, with the cells pooled. A participation ratio is 1 where all atoms share a mode's energy equally.", "known_error": "They weren't checked against measurements. In four cells of various glasses, VASP's wavenumbers agreed within about 5 cm⁻¹ (root mean square). So small a cell describes the lowest band poorly, and overstates a localised mode's participation ratio.", "columns": ["per cent of the modes", "their mean diffusivity in mm²/s", "per cent of the conductivity at 300 K", "their mean participation ratio at Γ", "per cent of the infrared intensity at Γ, by the Born charges of every cell"], "by_wavenumber_per_cm": {"0 to 100": [8.4, 0.58, 20.1, 0.17, 1.2], "100 to 200": [14.5, 0.432, 25.0, 0.35, 4.5], "200 to 300": [13.3, 0.369, 18.1, 0.42, 5.2], "300 to 400": [12.5, 0.36, 14.9, 0.41, 6.5], "400 to 500": [11.6, 0.341, 11.4, 0.42, 10.0], "500 to 600": [7.0, 0.249, 4.3, 0.34, 5.0], "600 to 700": [5.2, 0.169, 1.7, 0.24, 4.2], "700 to 800": [5.5, 0.161, 1.4, 0.21, 8.1], "800 to 900": [5.4, 0.107, 0.7, 0.13, 15.9], "900 to 1000": [8.0, 0.169, 1.3, 0.17, 20.0], "1000 to 1100": [5.8, 0.205, 0.8, 0.15, 12.4], "1100 to 1200": [2.5, 0.181, 0.2, 0.07, 6.3], "1200 to 1300": [0.3, 0.066, 0.0, 0.02, 0.6]}}, "dielectric_response": {"method": "Perturbation theory in r²SCAN+rVV10 by our DFT code, on a shifted 2×2×2 mesh, with the ions' part from the harmonic modes at Γ. One soft mode can dominate that part in a cell, so these are medians over every cell.", "known_error": "These weren't themselves checked against measurements. In 356 oxide cells both constants were a median 2% above those of a method in VASP, whose static constant erred by about 25% against measured oxides. That one was 1.6 to 1.8 times too high for five of nine films with much La or Zr, and only 0.4 to 0.6 of the four highest measured constants, those of Nb₂O₅, SrTa₂O₆, LaLuO₃ and a bismuth borate.", "electronic_dielectric_constant": 3.22, "static_dielectric_constant": 12.5, "mean_born_charges_e": {"Al": 2.76, "La": 3.96, "N": -2.31, "O": -1.99, "Si": 3.21}}, "run_times": ["r²SCAN+rVV10 relaxation, perturbation theory with a field and Allen–Feldman sums in our DFT code, 6 runs (99 to 101 atoms): 438 to 518 s each on 16 vCPUs (AMD EPYC)."]}